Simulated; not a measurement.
{"formula": "LaAgMgTe3", "space_group": "P2_1/m", "property": "large polarons", "method": {"name": "r²SCAN+rVV10, by Fröhlich's model and Feynman's solution of it, from the band masses, the Born charges and the vibrations at Γ, with the response to a field in r²SCAN", "program": "dft", "known_error": "In our tests on six simple semiconductors and halides, the electrons' coupling lay within 20% of the value that follows from measurements in five (listed by Devreese, arXiv:cond-mat/0004497) and was half of it in CuCl (whose measured phonon we took from memory), and holes, edges of d or f bands and compounds of Pb, Bi or Po weren't tested."}, "notes": ["Spin–orbit coupling is left out. Where an edge is made of the levels of Te, other than s levels, it can change that carrier's mass severalfold, and the other values change with the mass.", "Masses are in electron masses, at the polar phonons' energy from each band edge, and α is the Fröhlich coupling. The model leaves out short-range forces, which can trap a carrier whatever its α.", "Here k is in the reciprocal vectors of the cell that is given.", "The remaining notes are on the crystal's structure and ground state.", "r²SCAN+rVV10 puts Cu's and Ag's filled d levels too high, so such a compound's gap is typically 0.6 to 1.1 eV too narrow, and can close.", "With spin–orbit coupling a gap in r²SCAN+rVV10 is usually too narrow, so it needn't be nearer the real one than the gap without."], "caution": "Some of these results are doubtful; see the notes after them.", "values": {"electron_frohlich_coupling": 0.929, "electron_polaron_binding_meV": 20, "electron_polaron_mass_m_e": 0.49, "hole_frohlich_coupling": 1.02, "hole_polaron_binding_meV": 22, "hole_polaron_mass_m_e": 0.58, "mean_longitudinal_polar_phonon_meV": 22}, "structure": {"cell": {"a": 8.471, "b": 4.33, "c": 9.652, "beta": 103.38}, "sites": [["Ag", "2e", 0.0807, 0.25, 0.0793], ["La", "2e", 0.1935, 0.25, 0.749], ["Mg", "2e", 0.6661, 0.25, 0.6583], ["Te", "2e", 0.0952, 0.25, 0.3721], ["Te", "2e", 0.5727, 0.25, 0.3503], ["Te", "2e", 0.726, 0.25, 0.9812]], "relaxed_in": "r²SCAN+rVV10", "starting_structure": "a calculated one from the Alexandria database"}, "ground_state": {"method": "r²SCAN+rVV10", "program": "dft", "energy_above_hull_meV_per_atom": 30, "magnetic_order": "none"}, "notes_on_the_results": {"notes": ["ε∞ is 9.60 and ε₀ is 19.5, and 1/ε∞ − 1/ε₀, as a mean over directions, is 0.0529. The longitudinal polar modes that screen most lie between 15 and 28 meV.", "Electrons, at the zone-boundary point k = (0, 0, 0.5): the conductivity mass is 0.39, and α uses ⟨√m⟩² = 0.49. Summed over the polar modes, α is 0.93, and with a mean phonon of 22 meV the length √(ħ/2mω) is 18.9 Å. The polaron is bound by 20.5 meV, and its mass is 0.49. With the band's anisotropy, the coupling is taken to add to the polaron's mass as α = 1.28 would in a round band. By direction and band, the masses run from about 0.18 to 2.7 or more, so one mass stands for them only roughly.", "Holes, at Γ: the conductivity mass is 0.45, and α uses ⟨√m⟩² = 0.57. Summed over the polar modes, α is 1.02, and with a mean phonon of 21 meV the length √(ħ/2mω) is 17.6 Å. The polaron is bound by 22.3 meV, and its mass is 0.58. With the band's anisotropy, the coupling is taken to add to the polaron's mass as α = 1.38 would in a round band. By direction and band, the masses run from about 0.18 to 1.5 or more, so one mass stands for them only roughly.", "With so narrow a calculated gap, ε∞ and a light band's mass can be far off, and the polarons' values with them."]}, "run_times": {"this_property": ["r²SCAN+rVV10 finite-difference Γ-point phonons with their ground state (12 atoms, 72 k-points): 2.6 min on 16 vCPUs (Intel Xeon).", "r²SCAN DFPT permittivity and Born charges with their ground state (12 atoms, 72 k-points, further k-points of its own for the field's response): 2.1 min on 16 vCPUs (Intel Xeon).", "r²SCAN+rVV10 single point with band energies, 2 runs (12 atoms, 72 k-points, bands at 105 k-points): 13 to 16 s each on 16 vCPUs.", "Together these used 82 vCPU-minutes."]}}